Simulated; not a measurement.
{"formula": "Sr2ScSbO6", "space_group": "C2/m", "property": "Mössbauer parameters", "of": {"nucleus": "121Sb"}, "method": {"name": "r²SCAN", "program": "dft", "known_error": "In our tests its isomer shifts missed 16 measured ones by 0.5 mm/s on average, and its quadrupole couplings missed 83 measured ones of various elements, three of them Sb's, by 10% in the median."}, "notes": ["The parameters are for atoms at rest. Velocities are for the γ ray of 37.13 keV. The coupling is eQVzz, for the ground level's tabulated quadrupole moment Q of −543 mb (Stone, IAEA, INDC(NDS)-0833, 2021).", "The isomer shift is against InSb, from the density at the nucleus by a straight line that is fitted to the measured shifts of 16 sites. In our tests that line put InSb itself at +0.47 mm/s, and not at zero. How well it ranks similar crystals hasn't been tested.", "Spin–orbit coupling is left out, which can move the gradients at and beside Sb. In our tests it moved some heavy elements' by next to nothing, and Bi's in Bi₂Se₃ by over half.", "The remaining notes are on the crystal's structure and ground state.", "The gap in r²SCAN is typically 20 to 30% too narrow, by our tests."], "structure": {"cell": {"a": 9.837, "b": 5.686, "c": 5.719, "beta": 125.42}, "sites": [["Sr", "4i", 0.2495, 0, 0.7449], ["Sc", "2a", 0, 0, 0], ["Sb", "2d", 0, 0.5, 0.5], ["O", "4i", 0.2569, 0, 0.1962], ["O", "8j", 0.0323, 0.2556, 0.2897]], "relaxed_in": "r²SCAN", "starting_structure": "a calculated one from the Open Quantum Materials Database"}, "values": {"sites": {"Sb": {"isomer_shift_mm_per_s": 8.66, "quadrupole_coupling_mm_per_s": -0.25, "Vzz_1e21_V_per_m2": 0.57, "asymmetry": 0.59, "Vzz_axis": "along b"}}}, "ground_state": {"method": "r²SCAN", "program": "dft", "energy_above_hull_meV_per_atom": 0, "magnetic_order": "none"}, "notes_on_the_results": {"notes": ["By Löwdin's projections, Sb's valence shell holds 0.91 s and 1.79 p electrons, of which the p orbital along the axis of Vzz holds 0.60 electrons, and the two across it 0.60 each on average. These counts move charge from anions to cations, so they compare only between sites with like neighbours, and to about 0.03 electron. In our tests an imbalance of under 0.2 electron followed the gradient poorly. In a few test crystals an s electron was worth about −19 mm/s of shift, and a p electron +1."]}, "run_times": {"this_property": ["r²SCAN single point with electric field gradients (10 atoms, 300 k-points): 15 s on 4 vCPUs (AMD EPYC).", "r²SCAN single point (10 atoms, 300 k-points): 20 s on 4 vCPUs (AMD EPYC).", "Together these used 2.3 vCPU-minutes."]}}